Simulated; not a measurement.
{"formula": "Zn2GeO4", "space_group": "P4_122", "property": "band gap", "method": {"name": "HSE06, without phonons or spin–orbit coupling, but for the values that name the coupling", "program": "dft", "known_error": "In our tests on 31 oxides and halides of Zn, Cd, Ga, In, Ge, Sn or Sb, HSE06's gap was nearly always narrower than the measured one, by 0.55 eV on average."}, "structure": {"cell": {"a": 5.935, "c": 8.256}, "sites": [["Zn", "4a", 0, 0.2427, 0], ["Zn", "4c", 0.2513, 0.2513, 0.375], ["Ge", "4b", 0.5, 0.2476, 0], ["O", "8d", 0.0326, 0.271, 0.7466], ["O", "8d", 0.2707, 0.4816, 0.9805]], "relaxed_in": "r²SCAN", "starting_structure": "a calculated one from the Open Quantum Materials Database"}, "values": {"band_gap_eV": 3.74, "gap_type": "indirect, but nearly direct", "valence_top_at": "Z", "conduction_bottom_at": "Γ", "least_direct_gap_eV": 3.76, "least_direct_gap_at": "Γ", "band_gap_with_spin_orbit_eV": 3.74}, "measured": ["Measured on Zn2GeO4 (R-3): band gap 4.68 eV.", "Measured on Zn2GeO4 (R-3): band gap 4.9 eV (300 K).", "Measured on Zn2GeO4 (willemite, R-3): band gap 4.6 eV."], "ground_state": {"method": "r²SCAN", "program": "dft", "energy_above_hull_meV_per_atom": 0, "band_gap_eV": 2.43, "magnetic_order": "none"}, "notes_on_the_results": {"notes": ["Spin–orbit coupling doesn't change the gap in r²SCAN on this structure, and so is taken not to change HSE06's."]}, "run_times": {"this_property": ["HSE06 single point with band energies (28 atoms, 32 k-points, bands at 1 k-point): 66 s on 16 vCPUs (AMD EPYC).", "r²SCAN+SOC single point with band energies (28 atoms, 36 k-points, with a search for the band edges over many further k-points): 76 s on 16 vCPUs (AMD EPYC).", "Together these used 38 vCPU-minutes.", "Of these, the runs added for a study of the band edges with spin–orbit coupling (methods run: r²SCAN+SOC) used 20 vCPU-minutes.", "A calculation may also rest on runs that weren't added for it."]}}